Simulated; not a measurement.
{"formula": "Co21Ga2B6", "space_group": "Fm-3m", "property": "surface energy and work function", "of": {"face": "(1 1 1)", "terminations": ["Co, with 7 Co at 0.87 Å beneath it as cut", "Ga, with 3 B at 0.17 Å beneath it as cut"]}, "method": {"name": "r²SCAN on a slab", "program": "dft", "known_error": "In our r²SCAN tests on four faces of Fe and Ni, work functions were 0.25 to 1.0 eV too low, and Fe's mean surface energy matched measurement; other magnets' are untested."}, "notes": ["The slab was started in the crystal's magnetic order, and no other was tried at the face.", "The surface stress is rough: in our test on one face of a metal, it went from 0.8 to 1.9 N/m with the mesh and the thickness.", "The moments are sizes, for each element's outermost atoms, however deep those lie. Each is within a sphere whose radius is about 0.4 of its atom's shortest bond, so a change in that bond at the face changes the value by that alone.", "The slab's two sides differ, so its energy and stress are their means, and any pair of numbers is in the order of the terminations.", "The slab is bare and stoichiometric. A learned potential (PET-OMat) chose its cut and starting positions, from which r²SCAN relaxed it, with its middle held. A reconstruction may have been missed, and no other thickness was tried.", "The remaining notes are on the crystal's structure and ground state.", "r²SCAN puts the magnetic metals Cr, Fe and Co too low in energy beside many of their compounds, so one that has been made can seem unstable, most of all where that element is among its competing phases.", "r²SCAN can give a metal moments that are too large, or that the real one lacks, and can choose the wrong order."], "values": {"mean_surface_energy_J_per_m2": 2.29, "work_function_eV": [4.94, 5.23], "mean_tensile_surface_stress_averaged_over_directions_N_per_m": 2.9, "outer_atoms_move_out_from_slab_middle_A": [{"Co": -0.11}, {"Ga": -0.31}], "moment_within_spheres_of_topmost_atoms_μB": [{"Co": 2.03}, {"Co": 1.59}], "their_moment_within_spheres_in_the_crystal_μB": [{"Co": 0.87}, {"Co": 1.6}]}, "structure": {"cell": {"a": 10.395}, "sites": [["Co", "4a", 0, 0, 0], ["Co", "32f", 0.3818, 0.3818, 0.3818], ["Co", "48h", 0, 0.1703, 0.1703], ["Ga", "8c", 0.25, 0.25, 0.25], ["B", "24e", 0.2779, 0, 0]], "relaxed_in": "r²SCAN", "starting_structure": "a calculated one from the Materials Project", "slab": {"atoms": 58, "thickness_A": 12.0, "surface_cell": {"a": 7.35, "b": 7.35, "gamma": 120.0}}}, "ground_state": {"method": "r²SCAN", "program": "dft", "energy_above_hull_meV_per_atom": 33, "magnetic_order": "ferromagnetic"}, "notes_on_the_results": {"notes": ["The cut breaks 38.5 Co–Co (2.46 to 2.58 Å), 19.2 Co–B (2.05 to 2.09 Å) and 15.0 Co–Ga (2.37 to 2.85 Å) bonds per nm², for the two new faces together.", "Another cut of this face gives 2.21 J/m², as the mean of its two sides."]}, "run_times": {"this_property": ["The learned potential PET-OMat, first guess at the structure, which DFT may not use (29 atoms): 8 s on 4 vCPUs (AMD EPYC).", "The learned potential PET-OMat, screening and relaxations of candidate slabs, 3 runs (at most 96 atoms): from 51 s to 80 s (both of those: 1 face) on 16 vCPUs, summing to 3.2 min.", "r²SCAN relaxation in a fixed cell, 4 runs (spin-polarised, cell with vacuum): from 2.6 min (58 atoms, 25 k-points, 5 steps) to 9.0 min (58 atoms, 25 k-points, 11 steps) on 16 vCPUs, summing to 24 min.", "r²SCAN relaxation in a fixed cell (58 atoms, 25 k-points, spin-polarised, cell with vacuum, 5 steps): 7 s on one H100 GPU.", "r²SCAN single point, 7 runs (spin-polarised): from 2.4 min (29 atoms, 704 k-points) to 7.0 min (87 atoms, 48 k-points, cell with vacuum) on 16 vCPUs (AMD EPYC), summing to 26 min.", "r²SCAN single point (29 atoms, 864 k-points, spin-polarised): 10 s on one H100 GPU.", "Together these used 14 vCPU-hours and 17 s of an H100.", "These runs were for 5 cuts of its faces together."]}}